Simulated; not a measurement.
{"formula": "SiP2", "space_group": "Pbam", "property": "point defect", "of": {"defect": "Ge on P's site", "site": ["P", "4h", 0.1109, 0.6145, 0.5]}, "method": {"name": "DD-RSH-CAM supercell at one k-point, with the atoms held where r²SCAN+rVV10 left them after a search in PBEsol, and corrected for its size", "program": "VASP 6.6.1, with our DFT code for the band gap and the permittivities, and pydefect 0.10.1 for the correction", "known_error": "Four deep acceptors' levels were 0.4 to 1.2 eV deeper than measured."}, "notes": ["Only the nearest neighbours are listed, so longer bonds may be left out.", "The remaining notes are on the crystal's structure and ground state.", "The gap in r²SCAN+rVV10 is typically 20 to 30% too narrow, by our tests."], "caution": "Some of these results are doubtful; see the notes after them.", "values": {"host_band_gap_eV": 1.95, "stable_charges": [1, 0, -1], "transition_levels": [{"charges": "+1/0", "above_valence_band_eV": 0.34, "below_conduction_band_eV": 1.61}, {"charges": "0/-1", "above_valence_band_eV": 0.99, "below_conduction_band_eV": 0.96}]}, "structure": {"cell": {"a": 9.917, "b": 14.535, "c": 3.439}, "sites": [["Si", "4g", 0.093, 0.1505, 0], ["Si", "4h", 0.1895, 0.7661, 0.5], ["P", "4g", 0.1709, 0.2959, 0], ["P", "4g", 0.2277, 0.5529, 0], ["P", "4h", 0.0422, 0.8849, 0.5], ["P", "4h", 0.1109, 0.6145, 0.5]], "relaxed_in": "r²SCAN+rVV10", "starting_structure": "a calculated one from the Materials Project"}, "ground_state": {"method": "r²SCAN+rVV10", "program": "our DFT code", "energy_above_hull_meV_per_atom": 23, "magnetic_order": "none"}, "notes_on_the_results": {"notes": ["Charges from +1 to −1 were calculated, in a supercell of 72 atoms whose images lie 9.9 Å apart. There, at one mean-value k-point, away from Γ, VASP relaxed ten defect structures with PBEsol, and then, with r²SCAN+rVV10, the best at each charge that the defect held. A relaxation stops, often at its first step in the second functional, once it is predicted to gain under 4 meV more in the first or 8 meV in the second, and that gain is counted. One that runs out of steps may have up to 50 meV left. The size correction (after Kumagai and Oba) uses a static permittivity of 7.4 to 10.9 by axis. Of three sites it is on the one that is lowest at a charge of −1, by 0.59 and 0.67 eV in PBEsol. Its other charges were started only there, and on another site its levels may differ. Of the four sites that P has, only three were calculated.", "VASP then ran DD-RSH-CAM on three of the defect's structures and on the perfect cell, with the atoms held. Those are the states that were stable in r²SCAN or might become so, and the hybrid hasn't tested any other charge. The valence-band top is the perfect cell's highest level, moved by r²SCAN's step from its k-point to the true top, and the gap of 1.9 eV is DD-RSH-CAM's by our DFT code. DD-RSH-CAM's share of exact exchange falls from 100% at short range to 12% at long range, which is the inverse of the crystal's electronic permittivity, and is half way between at 0.4 Å.", "As the Fermi level rises through the gap, the defect's charge goes from +1 to 0, then −1. (+1/0) lies 0.34 eV above the valence-band top and 1.61 eV below the conduction-band bottom. (0/−1) lies 0.99 eV above the valence-band top and 0.96 eV below the conduction-band bottom.", "Counting from the valence-band top, the study from r²SCAN+rVV10's energies, in HSE06's gap of 1.9 eV, has (+1/0) at 0.30 eV; (0/−1) at 0.90 eV. That puts (+1/0) 1.58 eV and (0/−1) 0.98 eV below HSE06's conduction-band bottom. Not all of that study's levels are settled.", "At a charge of −1, it has 2 P at 2.44 Å and 1 Si at 2.50 Å, where P had 2 P at 2.26 Å and 1 Si at 2.34 Å, and lies 0.3 Å off the site. At a charge of 0, with one unpaired electron and 51% of the atoms' spin on one Ge, it has 2 P at 2.39 Å and 1 Si at 2.45 Å, where P had 2 P at 2.26 Å and 1 Si at 2.34 Å. At a charge of +1, it has 2 P at 2.39 Å and 1 Si at 2.43 Å, where P had 2 P at 2.26 Å and 1 Si at 2.34 Å.", "The remaining notes are on the crystal's structure and ground state.", "The crystal lies 23 meV per atom above another structure of this formula, a measured one (COD 8104412) in space group Pa-3, whose strongest bonds, judged by their lengths, form a three-dimensional network."]}, "run_times": {"this_property": ["Our DFT code, r²SCAN DFPT permittivity and Born charges with their ground state (24 atoms, 60 k-points, further k-points of its own for the field's response): 94 s on 16 vCPUs (AMD EPYC).", "Our DFT code, RPA@r²SCAN dielectric matrix at one q-point with its ground state (24 atoms, 3 k-points, 2,068 empty bands, 150 eV screening cutoff): 2.1 min on 16 vCPUs (AMD EPYC).", "Our DFT code, DD-RSH-CAM single point (24 atoms, 32 k-points): 75 s on 32 vCPUs (AMD EPYC).", "Our DFT code, DD-RSH-CAM's screened stand-in single point with band energies (24 atoms, 32 k-points, bands at 4 k-points): 2.5 min on 32 vCPUs (Intel Xeon).", "Our DFT code, r²SCAN single point (24 atoms, 20 k-points): 10 s on 4 vCPUs (AMD EPYC).", "Our DFT code, r²SCAN single point (24 atoms, 84 k-points): 7 s on 16 vCPUs (AMD EPYC).", "Our DFT code, r²SCAN single point with band energies, 2 runs (24 atoms, 20 k-points): 8 s (bands at 24 k-points) and 10 s (bands at 43 k-points) on 16 vCPUs (AMD EPYC).", "Our DFT code, r²SCAN single point with band energies, 2 runs (24 atoms): 11 s (20 k-points, bands at 7 k-points) and 17 s (42 k-points, bands at 4 k-points) on 4 vCPUs.", "Our DFT code, HSE06 single point with band energies (24 atoms, 32 k-points, bands at 4 k-points): 3.3 min on 32 vCPUs (Intel Xeon).", "Our DFT code, r²SCAN DFPT Γ-point phonons, permittivity and Born charges with their ground state (24 atoms, 60 k-points, further k-points of its own for the field's response): 89 s on 16 vCPUs (AMD EPYC).", "pydefect, finite-size charge corrections, 11 runs: 2 to 3 s each on 4 vCPUs (AMD EPYC), summing to 24 s.", "Its runs, timed or not, include those on the perfect crystal, and the semilocal search for the defect's structures."]}}